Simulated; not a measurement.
{"formula": "W2MoSe4S2", "space_group": "P3m1", "property": "electric field gradients and quadrupole couplings", "method": {"name": "r²SCAN+rVV10", "program": "dft", "known_error": "In our tests on 74 crystals, 83 quadrupole couplings of various elements lay typically 10% from the measured ones, and within 25% four times in five, though small ones can be far off."}, "notes": ["The gradients are for atoms at rest. Vzz is the tensor's principal value of largest size. A coupling is the size of eQVzz/h, for the isotope's tabulated quadrupole moment Q (Stone, IAEA, INDC(NDS)-0833, 2021). A site's number counts its element's sites in the structure's order.", "Spin–orbit coupling is left out, which can move the gradients at and beside W. In our tests it moved some heavy elements' by next to nothing, and Bi's in Bi₂Se₃ by over half.", "We haven't compared a gradient at W1 and W2 with measurement, so the known error doesn't cover it.", "The remaining notes are on the crystal's structure and ground state.", "With spin–orbit coupling a gap in r²SCAN+rVV10 is usually too narrow, so it needn't be nearer the real one than the gap without."], "caution": "The crystal's structure or ground state is in some doubt; see the notes after the results.", "structure": {"cell": {"a": 3.256, "c": 19.962}, "sites": [["W", "1a", 0, 0, 0], ["W", "1b", "1/3", "2/3", 0.3314], ["Mo", "1a", 0, 0, 0.6506], ["Se", "1a", 0, 0, 0.2471], ["Se", "1a", 0, 0, 0.4156], ["Se", "1b", "1/3", "2/3", 0.0842], ["Se", "1b", "1/3", "2/3", 0.9158], ["S", "1b", "1/3", "2/3", 0.574], ["S", "1b", "1/3", "2/3", 0.7273]], "relaxed_in": "r²SCAN+rVV10", "starting_structure": "a calculated one from the Alexandria database"}, "values": {"sites": {"W1": {"Vzz_1e21_V_per_m2": -15.7, "asymmetry": 0.0}, "W2": {"Vzz_1e21_V_per_m2": -15.9, "asymmetry": 0.0}, "Mo": {"Vzz_1e21_V_per_m2": -8.56, "asymmetry": 0.0, "isotope": "95Mo", "quadrupole_coupling_size_MHz": 4.56, "highest_NQR_line_MHz": 1.37}, "Se1": {"Vzz_1e21_V_per_m2": -7.68, "asymmetry": 0.0}, "Se2": {"Vzz_1e21_V_per_m2": -7.68, "asymmetry": 0.0}, "Se3": {"Vzz_1e21_V_per_m2": -7.64, "asymmetry": 0.0}, "Se4": {"Vzz_1e21_V_per_m2": -8.04, "asymmetry": 0.0}, "S1": {"Vzz_1e21_V_per_m2": -5.9, "asymmetry": 0.0, "Vzz_axis": "along c", "isotope": "33S", "quadrupole_coupling_size_MHz": 9.9, "highest_NQR_line_MHz": 4.95}, "S2": {"Vzz_1e21_V_per_m2": -6.13, "asymmetry": 0.0, "Vzz_axis": "along c", "isotope": "33S", "quadrupole_coupling_size_MHz": 10.3, "highest_NQR_line_MHz": 5.14}}}, "ground_state": {"method": "r²SCAN+rVV10", "program": "dft", "energy_above_hull_meV_per_atom": 41, "magnetic_order": "none"}, "notes_on_the_results": {"notes": ["By Löwdin's projections, S1's p orbital along the axis of Vzz holds 1.55 electrons, and the two across it 1.39 each on average; S2's p orbital along the axis of Vzz holds 1.56 electrons, and the two across it 1.39 each on average. These counts move charge from anions to cations, so they compare only between sites with like neighbours, and to about 0.03 electron. In our tests an imbalance of under 0.2 electron followed the gradient poorly.", "The remaining notes are on the crystal's structure and ground state.", "In r²SCAN+rVV10, a gap as narrow as this crystal's is often half the real one, or less."]}, "run_times": {"this_property": ["r²SCAN+rVV10 single point with electric field gradients (9 atoms, 288 k-points): 28 s on 4 vCPUs (Intel Xeon).", "r²SCAN+rVV10 single point (9 atoms, 288 k-points): 34 s on 4 vCPUs (Intel Xeon).", "Together these used 4.1 vCPU-minutes."]}}